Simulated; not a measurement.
{"material": "amorphous SiO₂/largely crystalline HfO₂ with an oxide layer of 75% Ga and 25% Ba", "family": "dipole layers between amorphous silica and largely crystalline hafnia", "design": {"dopant": "Ga", "codopant": "Ba", "share": 25}, "added_cations_1e14_per_cm2": {"Ba": 1.81, "Ga": 5.44}, "method": "Learned potentials made this structure. NEP89 quenched the two films, and PET-MAD relaxed them, and then, with every mass set to 25 u, melted the middle of the stack at 5000 K, held it at 3200 K for 4.5 ps, cooled it to 1400 K in 9 ps and then to 100 K, and relaxed it. r²SCAN at 500 eV (PAW, Γ point, dipole correction) then relaxed it for up to 12 steps, towards 0.12 eV/Å. Atoms tagged 0 stayed where the potentials put them, and those tagged 2 moved as one body. The undoped stacks' and crystalline oxides' values were calculated beforehand in the DFT code, with the same PAW files. A threshold shift is the vacuum step of a blank, which is the same stack with a layer of HfO₂, less this stack's.", "check_against_measurements": "This method missed its check: for six elements, differences between mean shifts were 0.32 V off, where 0.25 was allowed and predicting no change gives 0.44. That supports a large change's direction, and not its size. The other quantities are unchecked. No measured shift was compared for Ba. No measured shift was compared for Ga.", "limits": "There is no silicon channel, gate metal or fixed charge, and the layer was put at the interface by hand. The potentials have no explicit long-range electrostatics. PET-MAD's energies favour large dipoles more than r²SCAN's do, so it probably exaggerates differences between layers. The slab's free faces can set its gap. The melt's height is fixed by an assumed volume for each oxide, which the added thickness mostly repeats.", "note": "This is one small glass. Its step scatters from glass to glass by 0.6 to 1.2 V, depending on the layer, so only the mean of many is a prediction. A state's shares are as the DFT code divides it among the atoms, and another division would give other shares.", "zero_of_the_shifts": "The blank only adds HfO₂ to HfO₂, which should shift nothing, yet its vacuum step lies 0.26 ± 0.05 V from that of the stack with no layer, for an unknown cause. So the zero of these shifts is unsure by about that much, and those from the blank were mostly more negative than the measured ones.", "threshold_shift_of_all_cells_V": {"mean": -0.39, "standard_error": 0.079, "cells": 128, "mean_from_the_stack_with_no_layer": -0.126}, "r2SCAN": {"vacuum_step_hafnia_less_silica_eV": -1.911, "slab_gap_eV": 4.052, "highest_filled_state_shares": {"O": 0.93, "Si": 0.0, "Hf": 0.06, "Ba": 0.01, "Ga": 0.0}, "lowest_empty_state_shares": {"O": 0.4, "Si": 0.0, "Hf": 0.6, "Ba": 0.0, "Ga": 0.0}, "threshold_shift_V": 0.221, "largest_force_left_eV_per_angstrom": 0.064, "dopants": {"Ba": {"effective_coordination_number": 6.25, "oxygen_bond_angstrom": 2.74, "share_of_its_oxygens_on_Si": 0.64, "share_of_its_oxygens_on_Hf": 0.43}, "Ga": {"effective_coordination_number": 4.43, "oxygen_bond_angstrom": 1.89, "share_of_its_oxygens_on_Si": 0.32, "share_of_its_oxygens_on_Hf": 0.64}}, "Si_O_Si_bridges": 43, "oxygens_on_one_Si": 11, "O_O_bonds": 0}, "structure_from_the_learned_potentials": {"cell_angstrom": [10.5, 10.5, 29.0], "elements": "O O O O O O O O O Si O O Si Si O Si Si Si O O O O O O O Si O O O O O Si O O O O O O O O O O Si Si Si O Si O O O Si O O O Si Si O O Si Si Si O Si O Si Si O O Si O Si Si O Hf O O O O O O O Hf Hf O O O Hf Hf O Hf O O O Hf Hf O Hf O O O Hf O O O O O O Hf O O O O Hf O O Hf O Hf Hf O O O O Hf O Hf O O O O O Hf O Hf Hf O Hf Hf O Hf O Hf O O Ba Ga O Ga O O Ga O O O O O O Ba Ga O Ga O Ga", "tags": "1001000100101011101011011101100011011110001100100000001011101111101100002221211212211121211222111111121212112122211111221221121112222212212221221111111111111111111", "positions_angstrom": [[4.254, 2.934, 8.981], [7.977, 2.748, 6.952], [0.426, 9.484, 7.534], [2.139, 1.972, 13.228], [2.584, 2.646, 5.824], [4.185, 0.449, 6.286], [9.515, 9.741, 5.347], [1.828, 5.788, 10.059], [2.039, 4.202, 7.851], [7.746, 1.691, 8.147], [0.442, 0.389, 11.938], [6.371, 1.012, 7.691], [3.122, 1.741, 9.3], [0.568, 9.525, 5.908], [7.152, 4.631, 12.557], [5.049, 4.368, 9.377], [1.934, 6.475, 11.564], [9.56, 9.828, 8.322], [6.397, 10.39, 10.359], [1.297, 8.131, 5.41], [8.476, 6.487, 10.1], [3.934, 0.45, 9.817], [8.597, 4.931, 5.71], [9.167, 8.682, 12.039], [7.518, 2.189, 9.658], [2.504, 1.656, 14.814], [0.085, 3.268, 6.322], [7.299, 3.701, 14.996], [9.391, 4.99, 13.77], [8.351, 9.051, 7.566], [9.152, 0.88, 8.152], [5.559, 10.349, 6.943], [5.002, 3.632, 13.601], [0.056, 6.664, 11.464], [2.138, 6.81, 7.586], [2.106, 2.06, 10.526], [9.735, 8.913, 9.678], [6.236, 2.136, 11.906], [1.59, 5.426, 12.805], [9.245, 4.48, 8.294], [2.243, 1.184, 7.977], [7.773, 6.522, 7.661], [9.469, 7.675, 10.731], [3.803, 8.008, 11.953], [9.147, 3.828, 6.786], [1.614, 5.299, 5.528], [5.854, 3.687, 12.246], [8.038, 7.598, 5.325], [1.598, 0.23, 5.575], [6.657, 4.666, 8.921], [1.607, 3.85, 6.332], [4.051, 5.562, 8.844], [10.165, 6.702, 6.69], [6.602, 9.758, 5.804], [7.109, 1.235, 10.911], [1.216, 6.734, 6.251], [4.489, 8.592, 13.294], [3.658, 6.391, 11.952], [5.027, 9.784, 9.73], [2.69, 1.112, 6.407], [7.794, 4.924, 14.026], [2.137, 8.147, 11.789], [9.478, 10.298, 12.382], [4.577, 8.543, 10.637], [1.201, 1.854, 11.886], [8.066, 5.465, 8.842], [5.098, 4.31, 10.981], [8.429, 0.739, 11.636], [8.619, 6.443, 6.289], [5.19, 9.317, 8.175], [2.451, 5.576, 8.599], [8.099, 9.102, 5.955], [5.559, 3.929, 21.858], [4.09, 7.429, 23.245], [2.794, 2.182, 23.62], [0.826, 5.879, 15.957], [5.236, 9.179, 23.671], [6.921, 5.843, 20.065], [9.484, 4.066, 17.504], [8.089, 3.93, 21.668], [7.056, 4.324, 18.135], [6.676, 5.679, 22.149], [1.425, 2.182, 22.145], [6.827, 2.034, 19.896], [9.455, 5.616, 19.674], [1.764, 7.486, 17.941], [1.426, 9.181, 22.143], [0.384, 5.681, 17.778], [10.487, 2.179, 23.672], [0.415, 9.058, 18.094], [7.132, 8.909, 15.146], [2.795, 9.184, 23.618], [2.793, 5.685, 23.619], [4.089, 0.429, 23.248], [8.432, 3.955, 19.529], [5.308, 5.997, 16.406], [2.648, 3.87, 19.553], [1.292, 0.504, 18.1], [1.611, 2.162, 20.114], [4.746, 7.726, 19.009], [4.986, 9.764, 14.831], [2.839, 7.431, 21.661], [1.967, 9.174, 19.92], [5.234, 5.678, 23.671], [9.844, 9.662, 16.542], [8.044, 5.682, 23.624], [3.957, 2.41, 19.17], [2.773, 0.591, 19.509], [0.309, 3.931, 21.859], [9.544, 9.307, 19.555], [0.31, 7.431, 21.858], [10.488, 9.181, 23.671], [9.34, 7.43, 23.251], [7.056, 7.478, 17.864], [7.236, 10.478, 17.785], [5.697, 5.893, 18.349], [8.896, 1.825, 16.442], [8.224, 0.023, 15.693], [4.088, 3.928, 23.249], [8.09, 0.43, 21.666], [6.959, 9.149, 20.007], [8.046, 2.182, 23.626], [8.091, 7.429, 21.666], [0.209, 2.233, 17.374], [1.613, 5.686, 19.995], [6.677, 2.181, 22.151], [4.617, 0.079, 18.721], [5.04, 8.776, 16.52], [1.478, 3.808, 17.933], [2.839, 0.431, 21.662], [5.561, 0.431, 21.858], [9.342, 0.429, 23.249], [0.311, 0.43, 21.855], [1.425, 5.682, 22.145], [2.915, 7.274, 19.544], [5.236, 2.18, 23.675], [6.677, 9.18, 22.148], [8.202, 0.389, 19.528], [5.563, 7.43, 21.857], [9.339, 3.93, 23.252], [8.045, 9.183, 23.623], [8.365, 7.41, 19.492], [2.837, 3.931, 21.664], [10.487, 5.681, 23.673], [3.205, 5.26, 14.853], [5.796, 9.148, 18.281], [6.037, 2.434, 16.891], [6.509, 7.354, 15.952], [9.27, 10.378, 13.976], [3.602, 2.681, 15.455], [7.78, 3.307, 16.71], [7.54, 6.342, 14.75], [1.152, 1.898, 15.679], [0.065, 3.01, 11.818], [9.704, 7.357, 17.901], [6.231, 0.852, 14.771], [9.372, 2.062, 19.187], [9.954, 7.534, 14.522], [5.456, 2.541, 15.074], [3.936, 5.343, 19.064], [10.492, 4.683, 12.399], [3.234, 0.2, 14.92], [5.542, 1.738, 18.5]]}, "structure_after_r2SCAN": {"cell_angstrom": [10.5, 10.5, 29.0], "elements": "O O O O O O O O O Si O O Si Si O Si Si Si O O O O O O O Si O O O O O Si O O O O O O O O O O Si Si Si O Si O O O Si O O O Si Si O O Si Si Si O Si O Si Si O O Si O Si Si O Hf O O O O O O O Hf Hf O O O Hf Hf O Hf O O O Hf Hf O Hf O O O Hf O O O O O O Hf O O O O Hf O O Hf O Hf Hf O O O O Hf O Hf O O O O O Hf O Hf Hf O Hf Hf O Hf O Hf O O Ba Ga O Ga O O Ga O O O O O O Ba Ga O Ga O Ga", "tags": "1001000100101011101011011101100011011110001100100000001011101111101100002221211212211121211222111111121212112122211111221221121112222212212221221111111111111111111", "positions_angstrom": [[4.259, 2.923, 8.905], [7.977, 2.748, 6.952], [0.426, 9.484, 7.534], [2.064, 1.976, 13.146], [2.584, 2.646, 5.824], [4.185, 0.449, 6.286], [9.515, 9.741, 5.347], [1.781, 5.759, 10.034], [2.039, 4.202, 7.851], [7.746, 1.691, 8.147], [0.407, 0.374, 11.846], [6.371, 1.012, 7.691], [3.129, 1.749, 9.276], [0.568, 9.525, 5.908], [7.045, 4.624, 12.462], [5.042, 4.353, 9.332], [1.887, 6.451, 11.53], [9.56, 9.828, 8.322], [6.384, 10.357, 10.36], [1.297, 8.131, 5.41], [8.45, 6.489, 10.097], [3.942, 0.47, 9.821], [8.597, 4.931, 5.71], [9.118, 8.681, 12.0], [7.497, 2.185, 9.655], [2.399, 1.597, 14.715], [0.085, 3.268, 6.322], [7.226, 3.654, 14.861], [9.309, 4.954, 13.642], [8.351, 9.051, 7.566], [9.152, 0.88, 8.152], [5.559, 10.349, 6.943], [4.895, 3.605, 13.532], [0.029, 6.668, 11.424], [2.138, 6.81, 7.586], [2.095, 2.082, 10.479], [9.738, 8.909, 9.665], [6.168, 2.105, 11.874], [1.524, 5.39, 12.751], [9.245, 4.48, 8.294], [2.243, 1.184, 7.977], [7.773, 6.522, 7.661], [9.444, 7.678, 10.705], [3.759, 7.955, 11.888], [9.147, 3.828, 6.786], [1.614, 5.299, 5.528], [5.763, 3.652, 12.189], [8.038, 7.598, 5.325], [1.598, 0.23, 5.575], [6.657, 4.666, 8.921], [1.607, 3.85, 6.332], [4.051, 5.562, 8.844], [10.165, 6.702, 6.69], [6.602, 9.758, 5.804], [7.071, 1.22, 10.893], [1.216, 6.734, 6.251], [4.447, 8.511, 13.234], [3.607, 6.342, 11.894], [5.006, 9.778, 9.721], [2.69, 1.112, 6.407], [7.72, 4.886, 13.915], [2.102, 8.118, 11.746], [9.455, 10.294, 12.33], [4.531, 8.522, 10.591], [1.15, 1.85, 11.796], [8.066, 5.465, 8.842], [5.006, 4.26, 10.93], [8.391, 0.746, 11.628], [8.619, 6.443, 6.289], [5.19, 9.317, 8.175], [2.451, 5.576, 8.599], [8.099, 9.102, 5.955], [5.414, 3.842, 21.687], [3.944, 7.342, 23.075], [2.648, 2.095, 23.45], [0.684, 5.796, 15.833], [5.09, 9.092, 23.5], [6.771, 5.755, 19.902], [9.355, 3.992, 17.392], [7.943, 3.843, 21.497], [6.927, 4.273, 17.965], [6.53, 5.592, 21.978], [1.279, 2.095, 21.975], [6.678, 1.957, 19.742], [9.307, 5.541, 19.553], [1.639, 7.418, 17.773], [1.281, 9.094, 21.972], [0.257, 5.592, 17.65], [10.342, 2.092, 23.501], [0.28, 8.974, 17.98], [7.028, 8.867, 15.003], [2.649, 9.096, 23.447], [2.647, 5.598, 23.449], [3.944, 0.342, 23.077], [8.285, 3.891, 19.373], [5.199, 5.944, 16.237], [2.527, 3.782, 19.378], [1.155, 0.41, 17.958], [1.477, 2.082, 19.941], [4.614, 7.641, 18.874], [4.889, 9.728, 14.72], [2.694, 7.344, 21.49], [1.813, 9.084, 19.764], [5.088, 5.591, 23.5], [9.679, 9.604, 16.47], [7.898, 5.595, 23.454], [3.822, 2.319, 18.997], [2.636, 0.506, 19.348], [0.164, 3.844, 21.688], [9.391, 9.226, 19.425], [0.165, 7.344, 21.687], [10.342, 9.094, 23.5], [9.194, 7.343, 23.08], [6.932, 7.41, 17.71], [7.08, 10.424, 17.644], [5.56, 5.823, 18.177], [8.78, 1.769, 16.317], [8.101, -0.02, 15.563], [3.942, 3.841, 23.078], [7.944, 0.343, 21.496], [6.803, 9.071, 19.847], [7.9, 2.095, 23.455], [7.945, 7.342, 21.496], [0.093, 2.145, 17.247], [1.474, 5.598, 19.819], [6.531, 2.094, 21.98], [4.476, -0.008, 18.573], [4.924, 8.714, 16.387], [1.348, 3.723, 17.774], [2.693, 0.344, 21.491], [5.416, 0.344, 21.688], [9.196, 0.342, 23.079], [0.165, 0.343, 21.684], [1.279, 5.595, 21.974], [2.779, 7.186, 19.37], [5.09, 2.092, 23.505], [6.532, 9.093, 21.977], [8.068, 0.317, 19.374], [5.418, 7.342, 21.687], [9.194, 3.843, 23.082], [7.899, 9.096, 23.453], [8.229, 7.333, 19.339], [2.691, 3.844, 21.494], [10.341, 5.594, 23.502], [3.092, 5.196, 14.772], [5.661, 9.064, 18.146], [5.926, 2.37, 16.752], [6.391, 7.309, 15.791], [9.256, 10.351, 13.923], [3.487, 2.613, 15.377], [7.667, 3.247, 16.568], [7.469, 6.301, 14.644], [1.032, 1.802, 15.564], [0.0, 2.989, 11.716], [9.576, 7.271, 17.775], [6.13, 0.809, 14.643], [9.233, 1.974, 19.06], [9.857, 7.507, 14.445], [5.328, 2.481, 14.961], [3.782, 5.268, 18.843], [10.437, 4.658, 12.3], [3.123, 0.139, 14.789], [5.416, 1.638, 18.334]]}, "run_times": ["melt and quench of 2 cells with the learned potential PET-MAD, 64 runs (163 atoms): 2,168 to 7,586 s each on 4 vCPUs (AMD EPYC, Intel Xeon).", "r²SCAN relaxation, 128 runs (163 atoms): 116 to 710 s each on 16 vCPUs (AMD EPYC, Intel Xeon).", "HSE06 single point, 4 runs (163 atoms): 454 to 679 s each on 16 vCPUs (AMD EPYC)."]}